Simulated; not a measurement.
{"defect": "interstitial Si", "place": "0.9 Å into the amorphous SiO₂ from interface 2, strained Si₀.₇₅Ge₀.₂₅(001) under SiO₂", "stack": "SiO₂ on strained Si₀.₇₅Ge₀.₂₅(001)", "series": ["interstitial Si in a stack of SiO₂ on strained Si₀.₇₅Ge₀.₂₅(001), by its depth at interface 2, strained Si₀.₇₅Ge₀.₂₅(001) under SiO₂"], "model": "The clean cell has 208 atoms and is 10.9 × 10.9 Å in the plane. It repeats 18 Å of Si₀.₇₅Ge₀.₂₅ and 12 Å of amorphous SiO₂, with no vacuum. In the plane the Si₀.₇₅Ge₀.₂₅ has r²SCAN's lattice constant of Si (a = 5.444 Å). The alloy is ordered, but its atoms that bond to the film's anions are all Si, and so are those that bear H. Its band edges are those of a 16-atom cell of another order, which in r²SCAN lay within 0.06 eV (about 10% of the gap) of the mean of six random 64-atom ones. The film is one small, fully bonded network of about 2.2 g/cm³, which stands in for the glass. The channel's atoms with one, two and three bonds to O number 2, 5 and 2 at interface 1, and 2, 5 and 0 at interface 2. The cell has the bonds of a model of SiO₂ on Si(001). That is one of 48 networks that were annealed by switching bonds under a model of springs, with six H atoms on chosen sorts of site. The learned potential PET-MAD relaxed the lowest, and r²SCAN chose among eight for a low energy, a clean gap, a small field in the channel and a usual density. The cell was aged until 47 anneals and pushes with PET-MAD proposed nothing that r²SCAN put 0.01 eV lower. r²SCAN then relaxed its atoms and its period. A real interface has many local structures, and this is only one. The disorder of so small a cell leaves a built-in field of about 0.5 V/nm in the film, in HSE06, which shifts its levels with depth. The alloy's order has two planes of pure Si and two of half Ge in turn, which a trend with depth will follow. The three planes beside interface 2 have no Ge.", "method": "Plane-wave PAW DFT in our DFT code, with waves that fade out about a cutoff of 510 eV and end at 561, the one k-point (¼, ¼, ¼) and 0.01 eV of Gaussian smearing. The meta-GGA r²SCAN and the screened hybrid HSE06 each relaxed all the atoms, at a fixed lattice. The learned potential PET-MAD, which knows no charge, relaxed 76 starts near this site and proposed 32 forms. Rough neutral single points, and then the relaxed states' orbitals, suggested which charges could be stable with the Fermi level between about -1.6 and 2.5 eV on HSE06's scale below. No charge past ±4 was tried, nor past ±2 in a cell that differs from the clean one only by an O atom or an added H. r²SCAN relaxed the likeliest forms, and some that were built by rule, with the charge +3, +2, +1, 0, −1 or −2. In each charge that it held, it also relaxed any new form among the lowest two that another learned potential found from those forms and 32 or more distortions. That search had two rounds, whose starts and forms are counted together, repeats included. The second had more and other distortions, and handed up to twice as many forms to r²SCAN. HSE06 relaxed the lowest of them and further starts, with the charge +2, +1 or 0. Each charge's lowest state was then solved again, in every functional, with a free spin and a search for lower electronic states. A charge counts only if it stays at the defect. Its periodic images are removed by this study's own solution of Komsa and Pasquarello's model, with a Gaussian charge and a fitted dipole between layers of calculated permittivity, lined up at the far atoms. As a check, HSE06 relaxed each state again in a cell of twice the area, without that search. A layer's band edges are calculated apart, in the same functional on a k-mesh, and lined up by the potential at its inner atoms. They are the bulk material's, and lack a thin layer's confinement, though a monolayer's are those of the lone sheet. A crystal's have r²SCAN's shift from spin–orbit coupling, which nothing else has, and a glass's lie in the tails of its bands. No energy has vibrations or temperature.", "known_errors": "Against 10 measured levels of dangling bonds at Si and SiC under SiO₂, HSE06 was 0.58 eV off on average (28% of the gap). That failed our check, as it did no better between like cases than predicting no change. On Si its +1/0 levels were on average 0.31 eV too low (28%), and its 0/−1 levels 0.13 eV too high (12%). On SiC those of a C adatom over a second-layer C, which may not be the measured centre, were 2.01 eV too high (62%). Against 46 measured levels of main-group defects in bulk crystals, placed in the middle of such stacks' channels, HSE06 gave a value for 43, and was 0.13 eV off on average (7% of the gap). That missed our marks, but beat predicting no change between like cases. Against 24 measured levels of transition metals placed likewise, HSE06 was 0.18 eV off on average (13% of the gap). That passed our check. Against 9 measured levels in insulators, which are less surely assigned, HSE06 gave a value for 7, and was 0.54 eV off on average (8% of the insulator's calculated gap), mostly too low. That missed our marks, but beat predicting no change between like cases. Against 36 measured valence offsets at insulators, HSE06 was 0.73 eV off on average (36% of their size), mostly too low. That missed our marks, but beat predicting no change between like cases. HSE06's isotropic hyperfine couplings were a median of 22% from 9 measured ones. That missed our marks, but beat predicting no change between like cases. A 4×4 k-mesh moved r²SCAN's formation energies of seven defects by up to 0.03 eV (about 1%) in a stack on Si that is 12 Å wide, and a Si vacancy's by 0.18 eV (about 5%) in one of 11 Å. The search for forms had one round unless the method says two, and it can miss a lower one, above all in a glass. After one round, a harder search put some charge over 0.1 eV lower in r²SCAN in 18 of 70 random defects, by 0.55 eV on average (19% of those formation energies) and up to 1.3. After two, a third round did so in 8 of 50 others, by 0.47 eV on average (23% of those formation energies) and up to 1.0. A state with fewer than two unpaired electrons had our DFT code's light search for lower electronic states, and its standard one lowered none of 180 such states. In 139 defects, VASP's r²SCAN levels on the same structures differed by 0.02 eV on average (0.8% of the first layer's HSE06 gap).", "notes": ["In HSE06 these atoms have left their sites in the clean stack, by up to 2.4 Å: in charge +2, +1 and 0, O205. The energies and levels of such a charge include that rearrangement.", "In HSE06's charge 0 the added atom has pushed one of the stack's own over 2 Å away. The place given is the added atom's, and the trap may lie several Å from it.", "A cell of twice the area moves HSE06's energy of charge 0 by -0.24 eV, so the values aren't converged to better than that.", "The defect may have further levels in its own layer's wider gap, since a charge whose orbital lies in the bands of Si₀.₇₅Ge₀.₂₅ can't be kept on it here.", "At a level outside the gap of Si₀.₇₅Ge₀.₂₅, one of the two charges would in time give its carrier to those bands. It stays at the defect here, since this thin cell's gap is wider or its own atoms hold it."], "conventions": "Edges, levels and orbitals count from each functional's own valence edge of Si₀.₇₅Ge₀.₂₅, where that layer comes nearest to the defect. A formation energy has the Fermi level there, and exchanges atoms with Si. A solid element has its r²SCAN structure, a dense k-mesh, and no spin unless it's Cr, Mn, Fe, Co or Ni. Atoms keep their numbers in the clean stack. The near atoms' places count from the defect's centre, with z across the layers. Each is at its periodic image nearest that, so a bond may cross the cell's edge. An IAO charge is an atom's charge in our DFT code's intrinsic atomic orbitals. A distortion includes any shift of whole layers against each other, which so small a cell can exaggerate.", "band_edges_eV": {"HSE06": {"Si₀.₇₅Ge₀.₂₅": {"valence": 0.0, "conduction": 0.91}, "amorphous SiO₂": {"valence": -4.33, "conduction": 3.14}}, "HISS": {"Si₀.₇₅Ge₀.₂₅": {"valence": 0.0, "conduction": 1.17}, "amorphous SiO₂": {"valence": -4.85, "conduction": 3.7}}, "TASK": {"Si₀.₇₅Ge₀.₂₅": {"valence": 0.0, "conduction": 0.84}, "amorphous SiO₂": {"valence": -4.08, "conduction": 4.42}}, "r²SCAN": {"Si₀.₇₅Ge₀.₂₅": {"valence": 0.0, "conduction": 0.57}, "amorphous SiO₂": {"valence": -3.71, "conduction": 2.65}}, "G₀W₀ from HSE06, in the bulk crystal, on HSE06's scale, with no like correction to the defect's levels": {"known_error": "G₀W₀'s edges aren't shown to be better than the hybrids'. It has no vertex terms or vibrations, its gap of Si is 1.41 eV, or 26% over the 1.12 measured at room temperature, and a start from r²SCAN made seven crystals' gaps 6 to 15% narrower.", "Si₀.₇₅Ge₀.₂₅": {"valence": -0.55, "conduction": 0.63}}}, "lowest held charges as the Fermi level rises through the gap of Si₀.₇₅Ge₀.₂₅": {"HSE06": ["0"], "HISS": ["0"], "TASK": ["0"], "r²SCAN": ["0"]}, "charge_transition_levels": [{"charges": "+2/+1", "eV": {"HSE06": -0.53, "HISS": -0.45, "TASK": -0.84, "r²SCAN": -0.79}, "against Si₀.₇₅Ge₀.₂₅": {"under the valence edge": ["HSE06", "HISS", "TASK", "r²SCAN"]}, "in_HSE06": {"both_charges_can_be_the_lowest": false, "mass_weighted_distortion_angstrom_root_u": 5.8, "that without the shift of the whole Si₀.₇₅Ge₀.₂₅ against the rest": 5.1, "note": "The two charges differ in their bonds, so the distortion and any relaxation energy include that rebonding, which may have a barrier.", "from the edges of Si₀.₇₅Ge₀.₂₅, eV": {"over_valence": -0.53, "under_conduction": 1.44}, "from the edges of amorphous SiO₂, eV": {"over_valence": 3.8, "under_conduction": 3.67}, "at the fixed atoms of charge +2": {"vertical_level_eV": 0.48, "relaxation_energy_eV": 1.0}, "eV in a cell of twice the area": -0.66}}, {"charges": "+2/0", "eV": {"HSE06": -1.1, "HISS": -1.0, "TASK": -1.51, "r²SCAN": -1.33}, "against Si₀.₇₅Ge₀.₂₅": {"under the valence edge": ["HSE06", "HISS", "TASK", "r²SCAN"]}, "in_HSE06": {"both_charges_can_be_the_lowest": true, "mass_weighted_distortion_angstrom_root_u": 17.4, "note": "The two charges differ in their bonds, so the distortion and any relaxation energy include that rebonding, which may have a barrier.", "from the edges of Si₀.₇₅Ge₀.₂₅, eV": {"over_valence": -1.1, "under_conduction": 2.01}, "from the edges of amorphous SiO₂, eV": {"over_valence": 3.23, "under_conduction": 4.24}, "eV in a cell of twice the area": -1.29}}, {"charges": "+1/0", "eV": {"HSE06": -1.67, "HISS": -1.55, "TASK": -2.17, "r²SCAN": -1.88}, "against Si₀.₇₅Ge₀.₂₅": {"under the valence edge": ["HSE06", "HISS", "TASK", "r²SCAN"]}, "in_HSE06": {"both_charges_can_be_the_lowest": false, "mass_weighted_distortion_angstrom_root_u": 15.6, "note": "The two charges differ in their bonds, so the distortion and any relaxation energy include that rebonding, which may have a barrier.", "from the edges of Si₀.₇₅Ge₀.₂₅, eV": {"over_valence": -1.67, "under_conduction": 2.59}, "from the edges of amorphous SiO₂, eV": {"over_valence": 2.66, "under_conduction": 4.82}, "at the fixed atoms of charge +1": {"vertical_level_eV": 0.76, "relaxation_energy_eV": 2.43}, "eV in a cell of twice the area": -1.91}}], "U = E(q+1) + E(q−1) − 2E(q), in eV, by q": {"+1": {"HSE06": -1.15, "HISS": -1.11, "TASK": -1.33, "r²SCAN": -1.09}}, "charge_states": [{"charge": "+2", "formation_energy_eV": {"HSE06": 4.13, "HISS": 3.95, "r²SCAN": 4.47}, "in_HSE06": {"net_spin_moment_mu_B": 0, "atoms": [{"atom": "Si209", "bonds_angstrom": {"O205": 1.566, "O151": 1.804, "O167": 1.902, "Si3": 2.423}, "bond_angles_degrees": [79.0, 102.3, 103.7, 108.8, 124.4, 132.9], "iao_charge": 1.24}, {"atom": "Si3", "bonds_angstrom": {"O160": 1.642, "Si11": 2.383, "Si12": 2.395, "Si209": 2.423}, "bond_angles_degrees": [93.5, 99.5, 103.3, 109.1, 122.6, 130.5], "iao_charge": 0.55, "iao_charge_in_the_clean_stack": 1.08}, {"atom": "O205", "bonds_angstrom": {"Si209": 1.566, "Si4": 1.677}, "bond_angles_degrees": [148.7], "iao_charge": -0.88, "iao_charge_in_the_clean_stack": -0.88}], "new_bonds_angstrom": {"Si3–Si209": 2.42, "O151–Si209": 1.8, "O167–Si209": 1.9, "O205–Si209": 1.57}, "broken_bonds_angstrom": {"Si3–O205": 3.28}, "largest_move_of_a_host_atom_angstrom": {"within 5 Å": 1.35, "beyond": 0.78}, "localised_orbitals": [{"eV": 0.36, "spin": "both", "filling": 0.0, "share_on_the_near_atoms": 0.59, "largest_shares": {"Si3": 0.22, "Si209": 0.17, "Si11": 0.09, "O167": 0.05}}], "included_correction_for_periodic_images_eV": 0.42, "near_atoms_angstrom": {"Si209": [0.22, -0.73, -0.17], "O205": [0.94, 0.54, 0.4], "O151": [-0.24, -0.21, -1.83], "Si3": [-1.36, -1.53, 1.49], "O167": [1.56, -1.59, -1.2], "Si4": [1.6, 1.35, 1.71], "Si130": [1.12, -0.85, -2.67], "Si112": [-1.32, 1.0, -2.62], "O160": [-2.5, -1.89, 0.37], "O199": [-2.33, 1.51, -1.52], "O161": [2.5, 2.39, 0.84], "H113": [-0.38, 2.02, -3.07], "O154": [-2.41, 2.75, 0.81], "O143": [1.99, 0.37, -3.17], "Si11": [-2.62, -0.06, 2.88], "Si10": [0.07, 2.62, 2.95], "Si12": [-0.02, -2.96, 2.87], "Si15": [2.89, -0.13, 2.98]}}, "change of HSE06's formation energy in a cell of twice the area, eV": 0.13, "higher_forms_without_the_electronic_search": {"HSE06": [{"eV_higher": 0.15, "net_spin_moment_mu_B": 0, "new_bonds_angstrom": {"Si10–Si209": 2.45, "Si11–Si209": 2.44, "O154–Si209": 1.79}}], "r²SCAN": [{"eV_higher": 0.08, "net_spin_moment_mu_B": 0, "new_bonds_angstrom": {"Si10–Si209": 2.43, "Si11–Si209": 2.41, "O154–Si209": 1.8}}, {"eV_higher": 0.12, "net_spin_moment_mu_B": 0, "new_bonds_angstrom": {"Si4–Si209": 2.63, "Si10–Si209": 2.58, "O154–Si209": 1.85}}]}}, {"charge": "+1", "formation_energy_eV": {"HSE06": 3.6, "HISS": 3.5, "r²SCAN": 3.68}, "in_HSE06": {"net_spin_moment_mu_B": 1, "atoms": [{"atom": "Si209", "bonds_angstrom": {"O205": 1.593, "O151": 1.897, "Si3": 2.345}, "bond_angles_degrees": [95.9, 111.9, 131.2], "iao_charge": 0.87}, {"atom": "Si3", "bonds_angstrom": {"O160": 1.647, "Si11": 2.325, "Si209": 2.345, "Si12": 2.41}, "bond_angles_degrees": [92.1, 96.6, 105.8, 111.8, 123.0, 127.9], "iao_charge": 0.52, "iao_charge_in_the_clean_stack": 1.08}, {"atom": "O205", "bonds_angstrom": {"Si209": 1.593, "Si4": 1.652}, "bond_angles_degrees": [146.1], "iao_charge": -0.87, "iao_charge_in_the_clean_stack": -0.88}], "new_bonds_angstrom": {"Si3–Si209": 2.34, "O151–Si209": 1.9, "O205–Si209": 1.59}, "broken_bonds_angstrom": {"Si3–O205": 3.29}, "largest_move_of_a_host_atom_angstrom": {"within 5 Å": 1.3, "beyond": 0.75}, "hirshfeld_spins": {"Si209": 0.47, "Si3": 0.16}, "hyperfine_couplings_MHz": [{"atom": "Si209", "isotope": "Si-29", "isotropic": -570.4, "principal_values": [-690.5, -514.2, -506.4]}, {"atom": "Si3", "isotope": "Si-29", "isotropic": -144.9, "principal_values": [-191.4, -124.6, -118.6]}, {"atom": "O151", "isotope": "O-17", "isotropic": -53.6, "principal_values": [-63.0, -49.2, -48.7]}, {"atom": "Si11", "isotope": "Si-29", "isotropic": -34.8, "principal_values": [-50.7, -27.5, -26.2]}], "localised_orbitals": [{"eV": 0.68, "spin": "down", "filling": 0.0, "share_on_the_near_atoms": 0.65, "largest_shares": {"Si209": 0.27, "Si3": 0.18, "Si11": 0.07}}], "included_correction_for_periodic_images_eV": 0.1, "near_atoms_angstrom": {"Si209": [0.08, -0.77, -0.03], "O205": [0.89, 0.52, 0.42], "O151": [-0.12, -0.25, -1.84], "Si3": [-1.51, -1.41, 1.57], "Si4": [1.57, 1.34, 1.69], "O199": [-2.23, 1.39, -1.45], "Si112": [-1.23, 0.9, -2.59], "Si130": [1.26, -0.86, -2.7], "O160": [-2.55, -1.94, 0.42], "O161": [2.52, 2.35, 0.83], "H113": [-0.38, 1.99, -3.08], "O154": [-2.4, 2.75, 0.81], "O143": [2.0, 0.44, -3.27], "Si10": [0.05, 2.63, 2.94], "Si12": [-0.06, -2.88, 2.82], "Si11": [-2.76, -0.04, 2.97], "Si15": [2.86, -0.11, 2.99]}}, "change of HSE06's formation energy in a cell of twice the area, eV": 0.0, "higher_forms_without_the_electronic_search": {"r²SCAN": [{"eV_higher": 0.86, "net_spin_moment_mu_B": 1, "new_bonds_angstrom": {"Si10–Si209": 2.51, "Si11–Si209": 2.51, "O205–Si209": 1.83}}]}}, {"charge": "0", "formation_energy_eV": {"HSE06": 1.93, "HISS": 1.95, "r²SCAN": 1.81}, "in_HSE06": {"net_spin_moment_mu_B": 0, "atoms": [{"atom": "Si209", "bonds_angstrom": {"O151": 1.629, "O205": 1.63, "Si3": 2.353, "Si4": 2.36}, "bond_angles_degrees": [99.4, 102.1, 107.6, 114.3, 114.4, 119.1], "iao_charge": 1.02}, {"atom": "Si3", "bonds_angstrom": {"O160": 1.641, "Si209": 2.353, "Si11": 2.356, "Si12": 2.411}, "bond_angles_degrees": [95.4, 107.1, 110.0, 112.2, 115.0, 116.5], "iao_charge": 0.49, "iao_charge_in_the_clean_stack": 1.08}, {"atom": "O205", "bonds_angstrom": {"Si130": 1.61, "Si209": 1.63}, "bond_angles_degrees": [145.2], "iao_charge": -0.91, "iao_charge_in_the_clean_stack": -0.88}, {"atom": "Si4", "bonds_angstrom": {"O161": 1.633, "Si209": 2.36, "Si15": 2.365, "Si10": 2.379}, "bond_angles_degrees": [98.9, 109.1, 109.9, 110.2, 112.7, 115.8], "iao_charge": 0.49, "iao_charge_in_the_clean_stack": 1.08}, {"atom": "Si130", "bonds_angstrom": {"O167": 1.608, "O205": 1.61, "O164": 1.623, "O143": 1.635}, "bond_angles_degrees": [100.6, 107.9, 110.8, 111.3, 111.7, 113.8], "iao_charge": 1.83, "iao_charge_in_the_clean_stack": 1.84}, {"atom": "O151", "bonds_angstrom": {"Si112": 1.625, "Si209": 1.629}, "bond_angles_degrees": [164.2], "iao_charge": -0.91, "iao_charge_in_the_clean_stack": -0.92}], "new_bonds_angstrom": {"Si3–Si209": 2.35, "Si4–Si209": 2.36, "Si130–O205": 1.61, "O151–Si209": 1.63, "O205–Si209": 1.63}, "broken_bonds_angstrom": {"Si3–O205": 3.24, "Si4–O205": 3.38, "Si130–O151": 3.39}, "largest_move_of_a_host_atom_angstrom": {"within 5 Å": 2.43, "beyond": 0.64}, "included_correction_for_periodic_images_eV": 0.0, "near_atoms_angstrom": {"Si209": [0.0, 0.0, 0.0], "O151": [-0.84, 0.83, -1.12], "O205": [0.82, -1.01, -0.98], "Si3": [-1.33, -1.31, 1.43], "Si4": [1.36, 1.18, 1.53], "O160": [-2.26, -1.95, 0.24], "Si130": [1.59, -1.15, -2.39], "Si112": [-1.58, 1.31, -2.49], "O161": [2.53, 1.99, 0.72], "O143": [2.08, 0.27, -3.02], "O154": [-2.45, 2.81, 0.62], "Si10": [-0.01, 2.62, 2.84], "Si12": [-0.01, -2.87, 2.72], "Si11": [-2.75, -0.1, 2.86], "H113": [-0.76, 2.35, -3.11], "Si15": [2.72, -0.14, 2.93], "O199": [-2.99, 1.86, -1.92], "O167": [2.84, -2.07, -1.94], "O164": [0.71, -2.0, -3.45]}}, "change of HSE06's formation energy in a cell of twice the area, eV": -0.24, "higher_forms_without_the_electronic_search": {"r²SCAN": [{"eV_higher": 0.69, "net_spin_moment_mu_B": 0, "new_bonds_angstrom": {"Si3–Si209": 2.38, "Si112–Si209": 2.41, "O151–Si209": 1.64, "O205–Si209": 1.63}, "broken_bonds_angstrom": {"Si3–O205": 3.22, "Si112–O151": 3.01}}, {"eV_higher": 1.15, "net_spin_moment_mu_B": 0, "new_bonds_angstrom": {"Si4–Si209": 2.43, "Si112–Si209": 2.48, "O151–Si209": 1.64, "O205–Si209": 1.63}, "broken_bonds_angstrom": {"Si4–O205": 2.75, "Si112–O151": 3.13}}, {"eV_higher": 1.34, "net_spin_moment_mu_B": 0, "new_bonds_angstrom": {"Si1–Si209": 2.28, "O154–Si209": 1.66}, "broken_bonds_angstrom": {"Si1–O154": 2.86}}, {"eV_higher": 1.51, "net_spin_moment_mu_B": 0, "new_bonds_angstrom": {"Si1–Si209": 2.38, "Si4–Si209": 2.37, "O154–Si209": 1.63, "O161–Si209": 1.63}, "broken_bonds_angstrom": {"Si1–O154": 3.03, "Si4–O161": 3.2}}, {"eV_higher": 1.69, "net_spin_moment_mu_B": 0, "new_bonds_angstrom": {"Si3–Si209": 2.38, "O205–Si209": 1.67}, "broken_bonds_angstrom": {"Si3–O205": 3.14}}, {"eV_higher": 1.76, "net_spin_moment_mu_B": 0, "new_bonds_angstrom": {"Si3–Si209": 2.27, "O205–Si209": 1.62}, "broken_bonds_angstrom": {"Si3–O205": 3.15}}, {"eV_higher": 1.8, "net_spin_moment_mu_B": 0, "new_bonds_angstrom": {"Si4–Si209": 2.43, "Si10–Si209": 2.6, "Si15–Si209": 2.56, "Si19–Si209": 2.59, "Si20–Si209": 2.54, "O205–Si209": 1.65}, "broken_bonds_angstrom": {"Si4–O205": 3.31}}, {"eV_higher": 2.0, "net_spin_moment_mu_B": 0, "new_bonds_angstrom": {"Si1–Si209": 2.21, "Si10–Si209": 2.39, "O154–Si209": 2.0}, "broken_bonds_angstrom": {"Si1–Si10": 3.37}}, {"eV_higher": 3.19, "net_spin_moment_mu_B": 0, "new_bonds_angstrom": {"Si10–Si209": 2.49, "Si11–Si209": 2.51, "O205–Si209": 1.86}}]}}], "to_add_to_HSE06's_formation_energies_eV": {"with Si from amorphous SiO₂ that is in equilibrium with the element O": 8.58}, "charges_tried_and_not_held": {"r²SCAN": {"+3": "a hole lay in the stack's own filled states, wholly or in part", "−1": "an electron lay in the stack's own empty states, wholly or in part", "−2": "an electron lay in the stack's own empty states, wholly or in part"}}, "agreement_of_the_functionals": {"formation_energies_of_one_sign": "3 of 3"}, "run_times": ["r²SCAN relaxation in our DFT code (208 atoms): 37 s on 16 vCPUs (AMD EPYC).", "search of the defect's forms with the learned potential PET-MAD, 2 runs (209 atoms): 315 to 326 s each on 16 vCPUs (AMD EPYC).", "r²SCAN single point with a search for lower states in our DFT code (208 atoms): 97 s on 16 vCPUs (AMD EPYC).", "r²SCAN rough single points on the proposed forms in our DFT code, 5 runs (209 atoms): 79 to 116 s each on 16 vCPUs (AMD EPYC 9755, Intel Xeon 6975P-C).", "r²SCAN relaxation in our DFT code, 36 runs (208 to 209 atoms): 10 to 35 s each on one H100.", "relaxations with a learned potential, and not DFT, 6 runs (209 atoms): 7 to 14 s each on one shared H100.", "r²SCAN single point with a search for lower states in our DFT code, 5 runs (209 atoms): 10 to 20 s each on one H100.", "HSE06 relaxation in our DFT code (208 atoms): 221 s on 16 vCPUs (AMD EPYC).", "HSE06 single point with a search for lower states in our DFT code, 6 runs (208 to 209 atoms): 29 to 37 s each on one H100.", "HSE06 relaxation in our DFT code, 7 runs (209 to 417 atoms): 15 to 71 s each on one H100.", "HISS single point with a search for lower states in our DFT code, 3 runs (209 atoms): 44 to 45 s each on one H100.", "HISS single point with a search for lower states in our DFT code (208 atoms): 58 s on one H200.", "TASK single point with a search for lower states in our DFT code, 3 runs (209 atoms): 10 to 12 s each on one H100.", "TASK single point with a search for lower states in our DFT code (208 atoms): 91 s on 16 vCPUs (AMD EPYC).", "HSE06 relaxation in our DFT code (416 atoms): 40 s on one H200."]}